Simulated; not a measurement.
{"formula": "Cu2HgSiTe2S2", "space_group": "C2", "property": "doping limits", "method": {"name": "r²SCAN supercells of the charged native defects, at one k-point, corrected for their size, and set against HSE06's band edges", "program": "VASP 6.6.1, with our DFT code for the band edges and the permittivity, and pydefect 0.10.1 for the correction", "known_error": "Where two crystals' limits differed by 0.75 eV or more, the one with the lower value had reached the higher measured carrier density in 26 of 26 p-type pairs, mostly against three oxides, and 36 of 47 n-type ones, and in wide gaps the limits can be too hopeful by 0.7 eV or more."}, "notes": ["A limit is the Fermi level at which the first of these native defects costs nothing, and says nothing of whether a dopant dissolves or is shallow.", "The remaining notes are on the crystal's structure and ground state.", "r²SCAN puts Cu's and Ag's filled d levels too high, so such a compound's gap is typically 0.6 to 1.1 eV too narrow, and can close."], "structure": {"cell": {"a": 12.314, "b": 5.816, "c": 5.8, "beta": 116.01}, "sites": [["Cu", "4c", 0.2499, 0, 0.3033], ["Hg", "2a", 0, 0.5007, 0], ["Si", "2b", 0, 0.0482, 0.5], ["Te", "4c", 0.1412, 0.7927, 0.861], ["S", "4c", 0.1261, 0.2376, 0.4032]], "relaxed_in": "r²SCAN", "starting_structure": "a calculated one from the Open Quantum Materials Database"}, "values": {"host_band_gap_eV": 1.01, "p_type_limit_above_valence_band_eV": -0.23, "n_type_limit_below_conduction_band_eV": 0.63, "growth_for_these_limits": "the only one that competing phases leave"}, "ground_state": {"method": "r²SCAN", "program": "our DFT code", "energy_above_hull_meV_per_atom": 76, "magnetic_order": "none"}, "notes_on_the_results": {"notes": ["The limits are from vacancies of Cu, Hg, Si, Te and S; the vacancy of a whole SiTe₂S₂ ion; interstitial Cu, Hg, Si, Te and S; the antisites S on Cu, S on Hg, S on Si, Te on Cu, Te on Hg, Te on Si, Cu on S, Cu on Te, Hg on S, Hg on Te, Hg on Cu, Si on Cu, Si on Hg, Cu on Hg, Cu on Si, Si on S and Si on Te. Net charges are in brackets, with any spin. With its electrons paired, each is taken at its usual charges, or, if it has none, at growing charges of both signs, up to one that is too great for it, and beyond 4 only as far as its ions' full charges lead. Unpaired electrons are tried where one of those states has a level for them. A listed state needn't be the defect's stable one anywhere in the gap, and at a high charge may include carriers that the host traps beside it. No molecular ion was calculated as an interstitial. The supercell has 48 atoms, and its images lie 10.8 Å apart. There, at one mean-value k-point, away from Γ, VASP relaxed 105 defect structures with PBEsol, and then, with r²SCAN, each defect's best at each charge that it held. A relaxation stops, often at its first step in the second functional, once it is predicted to gain under 4 meV more in the first or 8 meV in the second, and that gain is counted. One that runs out of steps may have up to 50 meV left. The size correction (after Kumagai and Oba) uses a static permittivity of 12.1 to 15.4 by axis, from our DFT code's perturbation theory with r²SCAN. That functional gives this crystal a direct gap of only 0.39 eV, so the permittivity is a rough one, from a coarse k-mesh that avoids the points of high symmetry.", "Aligned by the mean electrostatic potential, HSE06's valence-band top lies 0.51 eV below r²SCAN's, and its conduction-band bottom 0.12 eV above r²SCAN's, whose gap is 0.39 eV with the supercell's settings. These values leave out spin–orbit coupling, which narrows the ground state's gap by 0.04 eV. The chemical potentials are bounded by the crystal's competing phases, calculated in our DFT code with r²SCAN at 0 K. Any lower form of its own formula is ignored. These energies put the crystal 76 meV per atom above its competing phases of other formulas, so it is taken as level with them, which narrows the chemical potentials' range or fixes them. No growth is in equilibrium with so unstable a crystal. Its own atoms' chemical potentials are on average 0.08 eV higher than those that are used, and one element's may be many times that, which could shift a limit either way.", "p-type limit: −0.23 eV, counted from the valence-band top into the gap, and so inside the band. Only with the Fermi level there would Hg on S (2+) cost nothing. By HSE06's edges that is too near the edge to tell whether p-type doping is hindered. This is with chemical potentials, counted from the elements at 0 K, of −0.03 eV for Cu, −0.22 eV for Hg, −0.28 eV for Si, −0.18 eV for Te and −1.00 eV for S, in equilibrium with solid Cu₄Si from our own calculations, solid HgTe from the Materials Project, solid SiS₂ from the Materials Project, solid Cu₅Si₂S₇ (structure by analogy) and solid Cu₃SiTe₄ from Alexandria. The limit depends on how stable solid Cu₄Si, solid Cu₅Si₂S₇ and solid Cu₃SiTe₄ really are, for which only a predicted structure was used.", "In that growth, with the Fermi level at the valence-band top, the formation energies, in the order in which the donors would pin it, are 0.46 eV for Hg on S (2+), 0.30 eV for Hg on Cu (+), 0.39 eV for interstitial Cu (+), 1.17 eV for Si on Cu (3+), 0.83 eV for Si on Hg (2+), 1.20 eV for the S vacancy (2+), 2.74 eV for the SiTe₂S₂ vacancy (4+), 1.39 eV for the Te vacancy (2+), 1.55 eV for Si on Cu (2+, spin 1/2), 1.60 eV for interstitial Si (2+), 2.66 eV for Te on Cu (3+), 1.82 eV for Hg on Te (2+), 1.82 eV for Te on Si (2+), 3.73 eV for interstitial Si (4+), 1.00 eV for Hg on S (+, spin 1/2), 2.06 eV for Te on Cu (2+, spin 1/2), 3.11 eV for interstitial Si (3+, spin 1/2), 2.16 eV for interstitial Hg (2+), 1.19 eV for Cu on S (+), 2.42 eV for Te on Hg (2+), 1.25 eV for Si on Hg (+, spin 1/2), 1.45 eV for Te on Hg (+, spin 1/2), 1.56 eV for Hg on Te (+, spin 1/2), 3.14 eV for S on Si (2+), 1.64 eV for interstitial Hg (+, spin 1/2), 1.65 eV for Te on Cu (+), 2.34 eV for Te on Si (+, spin 1/2), 2.60 eV for Cu on Te (+), 2.66 eV for S on Cu (+) and 3.20 eV for S on Si (+, spin 1/2). Where a defect costs more at a greater charge, by these energies it never takes that charge with the Fermi level in the gap. Hg on S (2+) has 1 Si at 2.64 Å, 2 Cu at 2.73 Å and 1 Hg at 3.05 Å, where S had 1 Si at 2.17 Å, 2 Cu at 2.30 Å and 1 Hg at 2.65 Å, and lies 0.3 Å off the site.", "n-type limit: 0.63 eV, counted from the conduction-band bottom into the gap. With the Fermi level there, Cu on Hg (−) costs nothing. This is in the same growth. The limit depends on how stable solid Cu₄Si, solid Cu₅Si₂S₇ and solid Cu₃SiTe₄ really are, for which only a predicted structure was used.", "In that growth, with the Fermi level at the conduction-band bottom, the formation energies, in the order in which the acceptors would pin it, are −0.63 eV for Cu on Hg (−), −0.31 eV for the Cu vacancy (−), −0.43 eV for the Hg vacancy (2−), 0.29 eV for Cu on Si (2−, spin 1/2), 0.59 eV for Cu on Si (3−), 0.39 eV for the Hg vacancy (−, spin 1/2), 1.89 eV for the Si vacancy (4−), 1.02 eV for the Te vacancy (2−), 1.54 eV for the Si vacancy (3−, spin 1/2), 1.37 eV for the S vacancy (2−), 1.46 eV for Si on S (2−), 2.20 eV for Cu on S (3−), 1.49 eV for Si on Te (2−), 0.86 eV for the Te vacancy (−, spin 1/2), 0.88 eV for the S vacancy (−, spin 1/2), 2.66 eV for Cu on Te (3−), 1.89 eV for Hg on Te (2−), 1.90 eV for Cu on S (2−, spin 1/2), 2.12 eV for Cu on Te (2−, spin 1/2), 2.37 eV for Hg on S (2−), 1.29 eV for Si on S (−, spin 1/2), 1.35 eV for Cu on S (−), 1.40 eV for Si on Te (−, spin 1/2), 2.81 eV for interstitial S (2−), 1.45 eV for Cu on Te (−), 1.72 eV for Hg on Te (−, spin 1/2), 1.80 eV for Hg on S (−, spin 1/2), 4.28 eV for interstitial Te (2−), 2.73 eV for interstitial S (−, spin 1/2) and 3.15 eV for interstitial Te (−, spin 1/2). Where a defect costs more at a greater charge, by these energies it never takes that charge with the Fermi level in the gap. For a lower form of interstitial Te (2−), Hg on S (4−) and Hg on Te (4−) there is only a rough estimate from PBEsol, by which each would pin the Fermi level later. Cu on Hg (−) has 2 S at 2.37 Å and 2 Te at 2.66 Å, where Hg had 2 S at 2.65 Å and 2 Te at 2.79 Å.", "The S vacancy (+), the Te vacancy (+), S on Cu (3+), S on Cu (2+), S on Hg (4+), S on Hg (2+), S on Hg (3+), S on Hg (+), Te on Hg (4+), Te on Hg (3+), Cu on S (3+), Cu on S (2+), Cu on Te (3+), Cu on Te (2+), Hg on S (4+), Hg on S (3+), Hg on Te (4+) and Hg on Te (3+) are left out, since each doesn't hold that charge here, and takes electrons from the valence band or from distant atoms. Whether a defect holds a charge was tested only in PBEsol or r²SCAN, so a state that is left out might be held with the Fermi level between r²SCAN's band edge and HSE06's. The p-type limit lies beyond r²SCAN's own band edge, so such a state could pin the Fermi level sooner. A hole or an electron in a wide orbital that is made of a band's own states is taken to move with that band's edge from r²SCAN to HSE06. The formation energies above include that change, which is 1.02 eV for interstitial Hg (2+), 1.02 eV for interstitial Si (4+), 0.51 eV for interstitial Si (3+, spin 1/2), 1.02 eV for Te on Cu (3+), 0.51 eV for Te on Cu (2+, spin 1/2), 1.02 eV for Te on Hg (2+), 0.51 eV for Te on Si (+, spin 1/2), 1.02 eV for Cu on Te (+), 1.02 eV for Hg on Te (2+), 0.51 eV for Hg on Te (+, spin 1/2), 0.23 eV for the S vacancy (2−), 0.51 eV for the Hg vacancy (−, spin 1/2), 0.12 eV for interstitial Te (−, spin 1/2), 0.12 eV for Cu on Te (2−, spin 1/2), 0.23 eV for Hg on S (2−) and 0.12 eV for Hg on S (−, spin 1/2)."]}, "run_times": {"this_property": ["Our DFT code, r²SCAN single point (8 atoms, 48 k-points): 9 s on 4 vCPUs (AMD EPYC).", "Our DFT code, HSE06 single point with band energies (8 atoms, 75 k-points, bands at 2 k-points): 3.2 min on 16 vCPUs (Intel Xeon).", "Our DFT code, r²SCAN single point with band energies (8 atoms, 5×5×5 k-mesh, bands at 4 k-points): 17 s on 4 vCPUs (AMD EPYC).", "Our DFT code, r²SCAN DFPT permittivity and Born charges with their ground state (8 atoms, 50 k-points): 2.5 min on 16 vCPUs (AMD EPYC).", "Our DFT code, r²SCAN DFPT Γ-point phonons with their ground state (8 atoms, 50 k-points): 13 min on 16 vCPUs (Intel Xeon).", "pydefect, finite-size charge corrections, 166 runs: 2 to 3 s each on 4 vCPUs, summing to 7.0 min.", "Its runs, timed or not, include those on the perfect crystal, and any on an element, but not those behind its hull of competing phases."]}}